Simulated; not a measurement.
{"material": "amorphous Al₃₉Hf₂₅Sr₂₁Y₁₅ oxide", "nominal_atomic_percent": {"Al": 15.48, "Hf": 9.92, "O": 60.32, "Sr": 8.33, "Y": 5.95}, "how_its_cells_were_made": "The learned potential PET-MAD-S 1.6 cooled 6 melts of about 101 atoms (starting temperature 4100 to 4400 K) at 90 to 98 K/ps, with its pressure corrected to DFT's, to 45% of their starting temperature, and then to 300 K in a few ps. VASP, in r²SCAN+rVV10 without spin, then relaxed each glass's atoms and volume at 0 K. Springs kept the hot anions from pairing. So fast a quench leaves more disorder than a real glass has, and the composition may really crystallise or unmix.", "cell": "Number 3 of 6. One cell's values scatter about the glass's.", "atoms_in_the_cell": {"Al": 16, "Hf": 10, "O": 61, "Sr": 8, "Y": 6}, "structure": {"method": "A learned potential's quench, last relaxed in r²SCAN+rVV10 by our DFT code.", "cubic_cell_side_angstrom": 11.019, "positions_angstrom": {"Al": [[2.1, 0.8, 6.1], [1.55, 3.24, 9.4], [0.94, 5.86, 7.76], [9.89, 3.94, 6.25], [9.59, 9.54, 7.74], [3.05, 6.59, 0.6], [0.19, 5.77, 2.08], [7.9, 3.28, 4.57], [10.66, 1.52, 7.8], [2.09, 10.19, 3.66], [0.98, 9.06, 7.24], [6.85, 9.09, 5.04], [2.37, 9.66, 0.54], [10.56, 2.98, 0.94], [8.21, 9.07, 10.39], [5.87, 6.52, 0.51]], "Hf": [[6.41, 3.86, 2.01], [3.52, 4.84, 2.99], [3.57, 4.22, 6.63], [6.9, 7.0, 8.76], [10.33, 10.68, 1.71], [5.91, 6.06, 5.2], [6.74, 10.64, 7.86], [4.38, 4.3, 10.15], [7.17, 0.04, 2.41], [9.63, 4.95, 10.15]], "O": [[4.01, 6.21, 6.38], [0.01, 5.32, 6.32], [1.94, 4.4, 8.03], [8.28, 4.6, 5.98], [2.28, 10.25, 6.99], [4.54, 6.35, 3.64], [6.93, 4.67, 3.82], [5.5, 6.06, 9.83], [10.58, 6.69, 3.41], [0.4, 10.47, 3.42], [8.61, 8.41, 8.77], [3.5, 10.5, 10.53], [3.17, 2.15, 6.54], [6.42, 9.24, 1.87], [6.16, 10.47, 4.14], [5.39, 4.08, 5.77], [0.72, 10.07, 0.46], [2.06, 6.01, 2.07], [7.38, 7.54, 4.32], [10.51, 9.02, 6.28], [0.41, 1.25, 6.17], [7.12, 5.62, 1.32], [6.59, 1.54, 8.54], [5.67, 8.78, 8.53], [5.88, 3.2, 0.1], [3.08, 10.03, 2.14], [7.83, 9.66, 6.4], [1.71, 7.45, 7.27], [2.55, 4.36, 4.66], [5.32, 8.26, 5.32], [0.23, 3.7, 10.44], [2.63, 0.67, 4.41], [10.23, 6.22, 0.62], [8.61, 0.55, 1.01], [2.78, 8.81, 4.49], [10.83, 6.19, 9.03], [7.25, 10.44, 9.91], [0.09, 9.36, 8.71], [1.1, 1.68, 8.74], [4.55, 3.13, 2.78], [8.0, 5.25, 9.04], [0.13, 4.06, 2.18], [9.78, 3.07, 7.78], [6.83, 6.61, 6.88], [8.91, 3.33, 0.29], [5.05, 10.77, 6.93], [7.05, 7.8, 10.8], [9.7, 2.96, 4.73], [9.47, 9.01, 0.51], [5.84, 0.59, 0.9], [9.35, 0.27, 7.86], [7.3, 2.23, 2.99], [0.12, 1.51, 1.62], [4.78, 3.78, 8.26], [7.32, 2.07, 5.78], [2.8, 5.5, 10.3], [4.56, 5.19, 1.16], [4.52, 7.66, 0.97], [8.8, 10.13, 3.15], [3.02, 2.77, 10.31], [2.12, 7.98, 0.12]], "Sr": [[3.65, 1.03, 8.65], [1.59, 6.76, 4.78], [3.63, 1.42, 1.22], [8.48, 7.5, 2.21], [5.08, 1.54, 4.96], [0.82, 2.48, 3.86], [9.41, 0.31, 5.17], [9.25, 6.93, 5.64]], "Y": [[3.98, 8.57, 6.88], [0.1, 8.04, 10.41], [7.4, 1.65, 10.61], [5.42, 9.56, 10.94], [4.65, 8.6, 3.17], [6.96, 3.49, 7.44]]}}, "density": {"method": "The volume that VASP's r²SCAN+rVV10 gave after the learned potential's quench.", "known_error": "It was 4% from the measured density (root mean square) in 45 oxide glasses and dense films.", "g_per_cm3": 5.49}, "thermal_conductivity": {"method": "Calculated by the harmonic theory of Allen and Feldman, in r²SCAN+rVV10 without spin, by our plane-wave PAW DFT code. That relaxed the cell's atoms again at its volume, to 0.003 eV/Å, and found its force constants by perturbation theory, at 500 eV and Γ. They were interpolated to 4×4×4 wavevectors, with the long-ranged forces of the Born charges. A mode's diffusivity sums its couplings to the others by the heat flux, and we gave that sum's delta function a Gaussian's standard deviation of 1.1 meV, which is four spacings of the lower half of the modes. The modes have Bose–Einstein statistics, and the structure is frozen at every temperature. Anharmonicity, the long free paths of sound waves, any electrons' heat and a film's interfaces are left out.", "known_error": "It usually reads low, and it failed its check on films. For about 55 bulk oxide glasses at room temperature, it gave a median 0.8 of the measured value, and 0.65 to 1.1 for eight in ten. About a quarter of those were measured as diffusivities, which we multiplied by our own heat capacities. For 19 oxide and nitride films the median was 0.8 too, but that range was 0.5 to 1.6, and it predicted the changes between one laboratory's films no better than assuming none. In–Zn and In–Ga–Zn oxides read 0.45 to 0.75, and no oxide of Hf or Zr could be checked. Other temperatures are nearly unchecked, and the cold values can be much lower still, as Si₃N₄'s was at 100 K.", "cautions": ["Some of these results are doubtful; see the notes after them."], "at_300_k_w_per_m_k": 0.808, "along_x_y_and_z_at_300_k_w_per_m_k": [0.811, 0.817, 0.795], "by_temperature_w_per_m_k": {"100 K": 0.409, "150 K": 0.56, "200 K": 0.67, "250 K": 0.75, "300 K": 0.808, "400 K": 0.88, "500 K": 0.921, "600 K": 0.946}, "notes_on_the_results": {"cautions": ["In this cell, some interpolated modes away from Γ are imaginary, and are left out."]}}, "dielectric_response": {"method": "Perturbation theory in r²SCAN+rVV10 by our DFT code, on a shifted 2×2×2 mesh, with the ions' part from the harmonic modes at Γ. One soft mode can dominate that part in a cell.", "known_error": "These weren't themselves checked against measurements. In 356 oxide cells both constants were a median 2% above those of a method in VASP, whose static constant erred by about 25% against measured oxides. That one was 1.6 to 1.8 times too high for five of nine films with much La or Zr, and only 0.4 to 0.6 of the four highest measured constants, those of Nb₂O₅, SrTa₂O₆, LaLuO₃ and a bismuth borate.", "electronic_dielectric_constant": 3.42, "static_dielectric_constant": 14.2, "mean_born_charges_e": {"Al": 2.71, "Hf": 4.58, "O": -2.15, "Sr": 2.5, "Y": 3.64}}, "run_times": ["r²SCAN+rVV10 relaxation, perturbation theory with a field and Allen–Feldman sums in our DFT code (101 atoms): 559 s on 16 vCPUs (AMD EPYC)."]}